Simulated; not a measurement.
{"formula": "Na2SeF6", "space_group": "P-31m", "property": "band gap", "method": {"name": "HSE06, without phonons or spin–orbit coupling, but for the values that name the coupling", "program": "dft"}, "structure": {"cell": {"a": 5.445, "c": 4.664}, "sites": [["Na", "2c", "1/3", "2/3", 0], ["Se", "1b", 0, 0, 0.5], ["F", "6k", 0.2952, 0, 0.2639]], "relaxed_in": "r²SCAN", "starting_structure": "a calculated one, made by putting other elements into a structure from the Materials Project or the Crystallography Open Database and relaxing it with the learned potential PET-OMat"}, "values": {"band_gap_eV": 5.69, "gap_type": "direct", "valence_top_at": "A", "conduction_bottom_at": "A", "least_direct_gap_eV": 5.69, "band_gap_with_spin_orbit_eV": 5.63}, "ground_state": {"method": "r²SCAN", "program": "dft", "energy_above_hull_meV_per_atom": 51, "band_gap_eV": 4.71, "magnetic_order": "none"}, "notes_on_the_results": {"notes": ["The gap with spin–orbit coupling is HSE06's, less the 0.06 eV that the coupling takes from the gap in r²SCAN on this structure.", "The remaining notes are on the crystal's structure and ground state.", "Another structure of this formula, one from OQMD in space group P4_2/mnm, lies 16 meV per atom below the crystal."], "on_the_method": {"known_error": "In our tests on ten ionic halides to which it gave 4 to 6 eV, HSE06 was 1.1 to 2.6 eV narrower than the measured band gap."}}, "run_times": {"this_property": ["HSE06 single point with band energies (9 atoms, 4×4×4 k-mesh, bands at 1 k-point): 7 s on 16 vCPUs (Intel Xeon).", "r²SCAN+SOC single point with band energies (9 atoms, 96 k-points, with a search for the band edges over many further k-points): 6 s on 16 vCPUs (Intel Xeon).", "Together these used 3.5 vCPU-minutes.", "Of these, the runs added for a study of the band edges with spin–orbit coupling (methods run: r²SCAN+SOC) used 96 vCPU-seconds.", "A calculation may also rest on runs that weren't added for it."]}}